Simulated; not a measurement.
{"formula": "PtS2", "space_group": "P-3m1", "property": "relaxed structure and ground state", "method": {"name": "MS2", "program": "VASP 6.6.1", "in_general": "The crystal is relaxed with density functional theory in VASP, a plane-wave PAW code, using MS2, a meta-GGA functional, with spin. DFT starts from a learned potential's guess (PET-MAD or PET-OMat) where that lies near the starting structure, and from the starting structure too where the guess goes far. A few collinear magnetic orders are tried wherever a moment survives, and the relaxation keeps the starting symmetry unless such an order lowers it. All this is at 0 K, for perfectly ordered crystals, without zero-point energy, spin–orbit coupling, a Hubbard U or long-range dispersion forces. VASP gives the energies, forces and stresses, and our own optimiser moves the atoms and the cell, with the stress corrected for the finite cutoff. In our tests, runs on one structure settled in states up to 0.17 eV per atom apart, and volumes were up to 8% too small."}, "values": {"volume_Å3_per_atom": 21.3, "density_g_per_cm3": 6.74, "formation_energy_eV_per_atom": -0.354, "band_gap_eV": 1.6, "least_direct_gap_eV": 1.7, "magnetic_order": "none"}, "structure": {"cell": {"a": 3.53, "c": 5.921}, "sites": [["Pt", "1a", 0, 0, 0], ["S", "2d", "1/3", "2/3", 0.2086]], "relaxed_in": "MS2", "starting_structure": "a measured one from the Crystallography Open Database", "before_relaxation": {"space_group": "P-3m1", "cell": {"a": 3.537, "c": 5.019}, "sites": [["Pt", "1a", 0, 0, 0], ["S", "2d", "1/3", "2/3", 0.25]]}}, "measured": ["Measured at an unlisted temperature: a = 3.537 Å and c = 5.019 Å (Zeitschrift für Physikalische Chemie, Abteilung B: Chemie der Elementarprozesse, Aufbau der Materie 2, 349, 1929; COD 1541044). Cells that old were often given in kX units, and so may be 0.2% too short. The relaxed volume is 17.5% larger. In the measured cell, the relaxed fractional coordinates put every atom within 0.21 Å of its measured place."], "notes_on_the_results": {"notes": ["Relaxed PtS₂: space group P-3m1, 3 atoms in the primitive cell, 21.30 Å³ per atom, 6.74 g/cm³", "Neighbours: Pt has 6 S at 2.38 Å [PtS₆ octahedron, angles 84 to 96°]. S has 3 Pt at 2.38 Å. The shortest Pt–Pt distance is 3.53 Å.", "The strongest bonds, judged by their lengths, form layers, and the shortest contact between those is S–S at 4.01 Å.", "Formation energy: −0.354 eV per atom, from fcc Pt (space group Fm-3m) and orthorhombic S₈ (space group Fddd).", "Magnetism: no moments survive from a start with parallel spins.", "Band gap (MS2): 1.60 eV, indirect, from a point near k = (0, 0.18, 0.19) to a point near k = (0.01, 0.25, 0.31). At their nearest, the two edges' k-points lie 0.20 Å⁻¹ apart. The least direct gap is 1.70 eV, at a point near k = (0, 0.24, 0.29). Here k is in the reciprocal axes of the conventional cell."]}, "run_times": {"this_calculation": ["VASP, MS2 single point (3 atoms, 100 k-points, spin-polarised, light settings): 17 s on 4 vCPUs (AMD EPYC).", "The learned potential PET-OMat, finite-difference Hessian to precondition DFT's relaxation, 3 runs (3 atoms): 8 to 10 s each on 4 vCPUs, summing to 27 s.", "VASP, MS2 relaxation, 3 runs (3 atoms): from 53 s (100 k-points, 3 steps) to 92 s (100 k-points, 7 steps) on 4 vCPUs, summing to 3.5 min.", "VASP, MS2 single point with band energies (3 atoms, 196 k-points, bands at 193 k-points): 1.7 min on 4 vCPUs (Intel Xeon).", "Together these used 24 vCPU-minutes."]}}